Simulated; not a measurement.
{"what": "The least recoil energy that knocks H off a surface, as in sputtering and in the ion step of plasma atomic layer etching", "surface": "Si₀.₅Ge₀.₅(100)-(2×1), with one H on each dimer atom", "kick": "It's given to the H atom, 50° from the outward normal, towards one azimuth that was drawn at random from those with no atom straight ahead.", "series": "Other records change the material, its ending, the modifier, its coverage, the kicked atoms or the angle.", "method": "Born–Oppenheimer molecular dynamics in plane-wave PAW DFT, with r²SCAN in VASP, a cutoff of 400 eV and no dipole correction. It has a shifted 2×2 mesh, Gaussian smearing of 0.08 eV, whose free energy it follows, and the PAW files Ge, H and Si.", "search": "The kicked atoms are given one common velocity, and the rest start still, at 0 K. Velocity Verlet moves them on VASP's forces, with no thermostat and a time step that keeps each move under about 0.1 Å. As bonds stretch, the electrons are solved again from spin-polarised starts, and a lower state is taken. A trial near the threshold then goes back to about where that state became the lower. The energy that it still gains is added to the outward motion of the kicked atoms and their ligands. A trial ends once the leading atom has turned back, or has come clear, with whatever it carries, by 2.5 Å more than the covalent radii's sum and at least 4 Å, or by 0.8 Å less once it's over the whole slab and pulled by under 0.2 eV/Å. One that does neither in 1.6 ps or 700 steps, or that nears the slab's next image, counts as not leaving. One that is clear counts as leaving if it has energy to spare. That is its kinetic energy along the normal, less the binding that remains and the numerical drift of the total energy, of which a hot molecule, or one with atoms that weren't kicked, is charged only its rise's share. The binding comes from the slab and the fragment calculated apart, each neutral and as it stands. Kicks are tried until one that takes it off and one that doesn't lie within 6%. That assumes that a stronger kick never does less, which can fail where the atom runs into others or can take them with it. Where that seemed likely, a weaker kick was tried too.", "limits": "This is one site and one direction, and counts only the first flight. What leaves is taken to be neutral, and the electrons stay in their lowest state that was found. Their total spin is free to change, which a real flight may be too quick for, and would then cost more. There are no vibrations, which would spread the threshold, and no spin–orbit coupling, which would lower it for a heavy open-shell atom. It isn't the ion energy at which sputtering begins, since an ion passes on only part of its energy, and that has to be turned outwards.", "check_against_measurements": "Three thresholds in r²SCAN were checked against electron-beam damage. A threshold's largest part is the energy to free an atom, which was checked by 24 elements' cohesive energies, without zero-point or spin–orbit terms. In r²SCAN those are a mean of 0.36 eV (6%) off, and the differences between elements 0.51 eV (25%), of which 94% have the right sign. The three thresholds meet the marks that were set beforehand, and those differences miss theirs, of 20%. Neither check has a surface of this sort, so it's unchecked.", "slab": "Ge₂₈H₂₄Si₂₈, over 122 Å². The slab was cut from the bulk crystal, with 7 atomic layers and an H-capped back. The lowest 2 layers and their H are held. The alloy is one random arrangement, with each layer half Ge and every dimer Si–Ge, whereas Ge gathers at a real face. Its lattice is r²SCAN+rVV10's, from our DFT code. Its free atoms were relaxed in r²SCAN in VASP, to a largest force of 0.03 eV/Å.", "threshold_in_r²SCAN": {"eV": 3.94, "between_eV": [3.835, 4.046], "found": "as the middle of those two kicks, to within 2.7%", "the_H_leaves_just_above_it_as": "H", "ratio_to_the_frozen_removal_energy": 1.24, "note": "After a kick of 3.835 eV, H turns back, with any bonds to the slab stretched far or broken. It then still has 0.7 eV of sideways motion, and wasn't followed further, so it might bounce off, and a kick under this threshold remove it in the end."}, "the_kicked_atoms": {"about": "In r²SCAN, before the kick. Bonds are judged by distance, up to 1.25 times the covalent radii's sum, but none is counted between a compound's cations, and only one for an H on a non-metal. Bader's charges scatter by about 0.1 e between like atoms, and divide a bond between the host's own atoms unreliably.", "kicked_mass_Da": 1.0, "depth_of_the_H_under_the_highest_atom_Å": 0.0, "bonds_to_the_rest_Å": {"H–Ge": [1.54]}, "Bader_charges_e": {"the_kicked_H": -0.28, "mean_of_the_atoms_that_hold_it": {"Ge": 0.2}}, "the_slab's_gap_on_these_k_points_eV": 1.71}, "frozen_removal_energy": {"about": "The energy to take the kicked atoms far away with every atom frozen, theirs and the slab's, as single points on the r²SCAN structure. The slab and the free atoms are each neutral, and each the lowest that a few starting spins led to. The other methods start from r²SCAN's electronic states, and only rVV10 has long-range dispersion. Nothing relaxes, so it's more than a desorption energy.", "eV": {"r²SCAN": 3.17, "r²SCAN+rVV10": 3.18, "PBEsol": 3.16, "RPBE": 2.96, "HSE06": 3.15}, "the_methods": "agree that it costs energy", "spread_eV": 0.22, "spread_%_of_r²SCAN's": 7.0, "moments_in_r²SCAN_μB": {"free H": 1, "the slab that is left": 1.0}}, "trials_in_r²SCAN": [{"kick_eV": 3.835, "outcome": "the H turned back, while still moving fast sideways", "after_fs": 71, "steps_calculated": 101, "highest_rise_Å": 1.61, "gained_by_changes_of_spin_state_eV": 0.01, "drift_of_the_total_energy_%_of_the_kick": -0.3}, {"kick_eV": 4.046, "outcome": "H leaves", "after_fs": 65, "steps_calculated": 103, "highest_rise_Å": 2.7, "kinetic_energy_along_the_normal_eV": 0.03, "binding_that_remains_eV": 0.01, "spare_eV": 0.03, "gained_by_changes_of_spin_state_eV": 0.01, "drift_of_the_total_energy_%_of_the_kick": -0.3}, {"kick_eV": 4.269, "outcome": "H leaves", "after_fs": 39, "steps_calculated": 72, "highest_rise_Å": 2.47, "kinetic_energy_along_the_normal_eV": 0.1, "binding_that_remains_eV": 0.01, "spare_eV": 0.1, "gained_by_changes_of_spin_state_eV": 0.01, "drift_of_the_total_energy_%_of_the_kick": -0.2}, {"kick_eV": 5.46, "outcome": "H leaves", "after_fs": 24, "steps_calculated": 63, "highest_rise_Å": 2.8, "kinetic_energy_along_the_normal_eV": 0.5, "binding_that_remains_eV": 0.01, "spare_eV": 0.49, "gained_by_changes_of_spin_state_eV": 0.02, "drift_of_the_total_energy_%_of_the_kick": -0.1}, {"kick_eV": 7.371, "outcome": "H leaves", "after_fs": 17, "steps_calculated": 58, "highest_rise_Å": 2.87, "kinetic_energy_along_the_normal_eV": 1.22, "binding_that_remains_eV": 0.01, "spare_eV": 1.22, "gained_by_changes_of_spin_state_eV": 0.03, "drift_of_the_total_energy_%_of_the_kick": 0.0}], "the_slowest_flight_that_left": {"about": "In r²SCAN, after the kick of 4.046 eV. The rise, the kinetic energy and the pull are along the normal, for the centre of mass of the kicked atoms with any ligands that hung on them, less any that have broken away. Their moment is that within the PAW spheres, which hold only part of it.", "columns": ["fs", "rise_Å", "kinetic_energy_eV", "the_cell's_potential_energy_eV", "pull_back_eV_per_Å", "moment_μB"], "rows": [[3.5, 0.53, 0.69, 1.55, 2.19, 0.0], [10.19, 1.01, 0.13, 2.91, 0.33, 0.34], [22.13, 1.5, 0.07, 3.12, 0.06, 0.37], [38.02, 2.01, 0.04, 3.16, 0.02, 0.38], [56.94, 2.51, 0.03, 3.17, 0.02, 0.38]], "hardest_pull_eV_per_Å": 2.36, "at_a_rise_of_Å": 0.39, "as_H_comes_clear": {"angle_from_the_normal_deg": 79, "kinetic_energy_of_its_sideways_motion_eV": 0.82, "kinetic_energy_of_the_slab_eV": 0.02, "largest_move_of_an_atom_of_the_slab_Å": 0.1}}, "least_energy_of_a_particle_that_could_give_the_kick": {"about": "By the kinematics of one elastic head-on collision, from the r²SCAN threshold. They hold only for one direct hit from behind the atom, as by an electron that has crossed a thin foil, and aren't thresholds for a plasma's ions.", "an_ion_eV": {"He": 6.13, "Ne": 21.7, "Ar": 41.0, "Kr": 83.9, "Xe": 130.0}, "an_electron_keV": 1.81}, "tests_of_the_method": {"The frozen removal energy in r²SCAN on a Γ-centred 3×3 mesh": {"eV": 3.17, "difference_eV": 0.0, "difference_%": 0.0}}, "structure": {"about": "In Å, with atoms counted from 0.", "cell": [[11.067, 0.0, 0.0], [0.0, 11.067, 0.0], [0.0, 0.0, 24.6]], "symbols": ["Si", "Si", "Ge", "Si", "Ge", "Si", "Ge", "Ge", "Ge", "Si", "Ge", "Si", "Si", "Si", "Ge", "Ge", "Si", "Ge", "Ge", "Si", "Ge", "Si", "Si", "Ge", "Si", "Ge", "Si", "Ge", "Si", "Ge", "Ge", "Si", "Ge", "Si", "Si", "Ge", "Si", "Ge", "Ge", "Si", "Ge", "Si", "Si", "Ge", "Ge", "Ge", "Si", "Si", "Si", "Ge", "Si", "Ge", "Si", "Ge", "Si", "Ge", "H", "H", "H", "H", "H", "H", "H", "H", "H", "H", "H", "H", "H", "H", "H", "H", "H", "H", "H", "H", "H", "H", "H", "H"], "positions": [[8.3, 5.533, 2.959], [0.0, 8.3, 2.959], [8.3, 0.0, 2.959], [0.0, 2.767, 2.959], [2.767, 5.533, 2.959], [5.533, 8.3, 2.959], [2.767, 0.0, 2.959], [5.533, 2.767, 2.959], [9.683, 4.15, 4.343], [1.383, 6.917, 4.343], [9.683, 9.683, 4.343], [1.383, 1.383, 4.343], [4.15, 4.15, 4.343], [6.917, 6.917, 4.343], [4.15, 9.683, 4.343], [6.917, 1.383, 4.343], [0.055, 5.512, 5.702], [2.754, 8.278, 5.742], [11.064, 0.047, 5.761], [2.722, 2.809, 5.672], [5.534, 5.534, 5.721], [8.256, 8.3, 5.685], [5.55, 11.046, 5.715], [8.334, 2.74, 5.787], [1.366, 4.125, 7.134], [4.163, 6.92, 7.224], [1.399, 9.705, 7.058], [4.115, 1.384, 6.985], [6.936, 4.166, 7.061], [9.664, 6.899, 6.986], [6.907, 9.665, 7.171], [9.717, 1.401, 7.233], [2.729, 5.491, 8.616], [5.537, 8.306, 8.647], [2.767, 11.056, 8.361], [5.536, 2.775, 8.365], [8.276, 5.544, 8.36], [11.053, 8.326, 8.363], [8.342, 11.059, 8.639], [0.038, 2.762, 8.582], [4.227, 4.078, 9.95], [6.988, 6.837, 9.846], [4.083, 9.777, 9.839], [6.827, 1.436, 9.937], [9.633, 4.238, 9.854], [1.286, 6.985, 9.929], [9.784, 9.611, 9.916], [1.457, 1.285, 9.824], [6.066, 5.081, 11.116], [8.8, 7.782, 11.122], [4.993, 0.453, 11.114], [7.776, 3.325, 11.162], [10.526, 6.05, 11.139], [2.265, 8.878, 11.125], [0.508, 10.594, 11.073], [3.258, 2.177, 11.147], [7.483, 4.721, 2.046], [9.133, 6.326, 2.044], [0.831, 9.102, 2.049], [10.237, 7.505, 2.044], [7.467, 10.225, 2.018], [9.121, 0.841, 2.006], [10.257, 1.954, 2.036], [0.807, 3.582, 2.037], [3.584, 6.371, 2.0], [1.93, 4.685, 2.029], [6.342, 9.119, 2.042], [4.724, 7.488, 2.036], [1.928, 10.234, 2.017], [3.598, 0.842, 2.015], [6.372, 3.599, 2.017], [4.704, 1.916, 2.021], [5.721, 5.489, 12.507], [8.372, 8.155, 12.558], [5.344, 0.043, 12.503], [8.187, 2.981, 12.611], [10.865, 5.653, 12.534], [2.665, 8.533, 12.577], [0.165, 11.002, 12.465], [2.829, 2.523, 12.589]], "held_atoms": [0, 1, 2, 3, 4, 5, 6, 7, 8, 9, 10, 11, 12, 13, 14, 15, 56, 57, 58, 59, 60, 61, 62, 63, 64, 65, 66, 67, 68, 69, 70, 71], "kicked_atoms": [75], "direction_of_the_kick": [-0.288, -0.71, 0.643], "moves_of_over_0.2_Å_by_the_end_of_the_trial_at_4.046_eV": {"H 75": [-4.92, -7.09, 2.7]}}, "run_times": ["r²SCAN relaxation in VASP (80 atoms): 371 s on 32 vCPUs (AMD EPYC).", "single point in VASP (r²SCAN), 8 runs (79 to 80 atoms): 66 to 480 s each on 32 vCPUs (AMD EPYC).", "single points of a free atom or molecule in VASP, in several spin states (r²SCAN) (1 atoms): 19 s on 16 vCPUs (Intel Xeon).", "a leg of a r²SCAN trajectory in VASP, 8 runs (80 atoms): 1,125 to 4,653 s each on 32 vCPUs (AMD EPYC, Intel Xeon).", "single points in VASP (r²SCAN, r²SCAN+rVV10, PBEsol, RPBE), 2 runs (79 to 80 atoms): 171 to 216 s each on 32 vCPUs (AMD EPYC).", "single points of a free atom or molecule in VASP, in several spin states (r²SCAN, r²SCAN+rVV10, PBEsol, RPBE) (1 atoms): 44 s on 16 vCPUs (Intel Xeon).", "r²SCAN single point in VASP, with Bader's charges by critic2 (80 atoms): 160 s on 32 vCPUs (AMD EPYC).", "single points in VASP (r²SCAN, HSE06), 2 runs (79 to 80 atoms): 586 to 1,536 s each on 32 vCPUs (AMD EPYC, Intel Xeon).", "single points of a free atom or molecule in VASP, in several spin states (r²SCAN, HSE06) (1 atoms): 64 s on 16 vCPUs (AMD EPYC)."]}